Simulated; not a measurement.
{"step": "Al(N(CH3)3)* → Al* + N(CH3)3*", "face": "θ-CuAl₂(101)", "about": "Part of a network of reactions for the thermal atomic layer deposition of CuAl2 on itself. The slab was cut from the crystal at rev-vdW-DF2's lattice (a = 6.044, c = 4.870 Å), and is 6.3 Å thick, with its lowest 42% of atoms held and Al and Cu outermost. In rev-vdW-DF2 its surface energy is 20% above that of the lowest face that was tried, (001), at chemical potentials midway between those of the film's equilibria with its two neighbouring solids. In rev-vdW-DF2's tests of this slab with Cl, CO and an adatom, a finer k-mesh than the energies' moved an energy of adsorption by up to 0.03 eV (2.5%), a wider cell (where the site was the same) by 0.01 eV (1.1%), and more held layers by 0.11 eV (10.4%), where the percentages are of those energies' mean size. By rev-vdW-DF2's static energies this ending would take up more Al even at the film's Al-poor limit, so a lone fragment here binds to a face that would probably be partly covered. The film is taken to be this form of the crystal, though it may grow in another, or be amorphous.", "method": "Plane-wave PAW DFT in our DFT code. rev-vdW-DF2 made the structures and vibrations, from starts that learned potentials proposed, and r²SCAN+rVV10, optB88-vdW and RPBE are single points on those structures. optB88-vdW is close kin to rev-vdW-DF2, so their agreement shows little, and RPBE has no dispersion, so it binds large fragments too weakly. A star marks what is adsorbed. Each fragment is alone in its cell on a clean face, where a film that grows is crowded and rough. Energies are electronic, with no zero-point energy unless they say so. The slab is Al48Cu24, with its lowest 30 atoms held, in a cell of 1.41 nm² by 25 Å, with a dipole correction. Its k-mesh is 2×2 shifted for structures and 3×3 shifted for energies, which are extrapolated from a Gaussian smearing of 0.2 eV. Each energy had a search for lower electronic states. rev-vdW-DF2's also tested for a magnet, and the other methods have spin only where it found one. Wavenumbers are with the slab held still, so by the reduced mass the stretch of a bond to one of its atoms is too low, by up to about half where that atom is much the lighter. Reactants and products are each at their lowest found, and apart, from runs that aren't among those timed here. Atoms count as bonded within 1.22 times the sum of their covalent radii plus 0.1 Å, and hollows of different stacking aren't told apart.", "search": "The learned potential PET-MAD began 18 scans and 40 guesses with the bonds half made, and refined the lowest, which it also tried at 24 other places. Another learned potential climbed from 32 copies of the lowest tops. DFT tried 2 of the lowest paths, and a lower one may exist. Moves between sites and conformers are taken to be faster than the step. One calculator jumped between all these structures, which is the likely cause of any warning on its trajectory's energy.", "known_errors": ["Against 15 barriers of small molecules on Ru, Rh, Ir and NiAl, derived from measurements (three are those of functionals that match molecular beams, one of them RPBE), the mean absolute error was 0.41 eV (46% of the mean size) in rev-vdW-DF2, 0.50 (55%) in r²SCAN+rVV10, 0.35 (39%) in optB88-vdW and 0.16 (18%) in RPBE. On average rev-vdW-DF2 put the 7 from the gas 0.56 eV (77%) too low, the 5 splittings on the surface 0.29 eV (31%) too low and the 3 recombinations 0.28 eV (22%) too high. In rev-vdW-DF2, 29 differences between them of over 0.2 eV (0.87 on average) were 58% off, and 86% had the right sign. So rev-vdW-DF2 missed our pass mark (0.2 eV and 25%, with differences under 50% off and 85% right in sign). RPBE met it. Trends between faces are barely tested. No measured case had a halogen, a precursor or a large ligand, or was on Mo or a silicide.", "In all 26 whole reactions that were checked against tabulated enthalpies (of metal halides, carbonyls and RuO₄), all four methods put the way from the gaseous precursor to the film too far uphill, by a mean 1.6 to 1.9 eV a molecule (47% to 57% of the mean size). Their spread doesn't show this error, and how it's shared among the steps is unknown.", "A random 162 steps were searched again on PET-MAD alone, about three times as hard and from another seed. In rev-vdW-DF2 its top was over 0.1 eV lower (about 14% of a typical barrier) in 24, and that much higher in 11. Only 10 of the lower ones were converged saddles that lead to the products, and those were at most 0.5 eV lower.", "As a test of the program alone, VASP made r²SCAN+rVV10 single points on the same structures for 1099 steps of smaller fragments without spin. Its barriers differed from our DFT code's by a mean 0.004 eV (0.6% of their mean size), and by at most 0.03."], "outcome": "The top is a saddle that was converged on DFT's forces, with a negative curvature along its mode. DFT relaxations from its two sides gave the structures before and after it. Those could stop at 0.05 eV/Å, so either may be a shelf and no true minimum.", "top_above_the_reactants_eV": {"rev-vdW-DF2": 0.69, "r²SCAN+rVV10": 0.86, "optB88-vdW": 0.67, "RPBE": 0.61, "range": "0.25 eV, 35% of their mean size (0.19 eV without RPBE)"}, "reaction_energy_eV": {"rev-vdW-DF2": 0.11, "r²SCAN+rVV10": 0.08, "optB88-vdW": 0.1, "RPBE": 0.3, "range": "0.22 eV, 149% of their mean size (0.03 eV without RPBE)", "signs": "agree"}, "rates": {"about": "By transition-state theory, at kT/h over the highest in free energy of the top and the two sides, with no tunnelling, diffusion or count of equivalent paths. Where two fragments meet, a constant is per site, and is to be multiplied by both coverages. The adsorbate's atoms vibrate harmonically on a rigid slab, with imaginary modes and those under 50 cm⁻¹ raised to that, which understates the entropy of what is loosely bound.", "°C": [200, 300, 400], "forward": {"rev-vdW-DF2_zero_point_change_to_the_top_eV": -0.06, "rev-vdW-DF2_prefactor_over_the_top_at_300_°C_per_s": "1.3e+13", "log10_rate_constant_per_s": {"rev-vdW-DF2": [6.3, 7.5, 8.4], "r²SCAN+rVV10": [4.5, 6.0, 7.1], "optB88-vdW": [6.5, 7.7, 8.6], "RPBE": [7.2, 8.3, 9.0], "range": [2.7, 2.3, 1.9], "range_without_RPBE": [2.0, 1.7, 1.5]}}, "backward": {"rev-vdW-DF2_zero_point_change_to_the_top_eV": -0.04, "rev-vdW-DF2_prefactor_over_the_top_at_300_°C_per_s": "1.6e+13", "log10_rate_constant_per_s": {"rev-vdW-DF2": [7.4, 8.5, 9.2], "r²SCAN+rVV10": [5.3, 6.7, 7.7], "optB88-vdW": [7.6, 8.6, 9.3], "RPBE": [10.3, 10.9, 11.2], "range": [5.0, 4.2, 3.5], "range_without_RPBE": [2.3, 1.9, 1.6]}}}, "in_rev-vdW-DF2": {"apart": {"Al(N(CH3)3)*": "Al to 5 Al and 1 Cu", "Al*": "Al to 5 Al and 1 Cu", "N(CH3)3*": "N to 1 Al"}, "along_the_path": {"before": {"eV_against_the_top_on_the_structures_mesh": -0.69, "parting_Al1–N6_Å": 2.11, "bonded": "Al to 5 Al and 1 Cu"}, "top": {"eV_against_the_top_on_the_structures_mesh": 0.0, "parting_Al1–N6_Å": 3.21, "bonded": "Al to 5 Al and 1 Cu"}, "after": {"eV_against_the_top_on_the_structures_mesh": -0.55, "parting_Al1–N6_Å": 3.84, "bonded": "Al to 5 Al and 1 Cu; N to 1 Al"}}, "at_the_top": {"bonds_to_the_slab_Å": {"Al1–Cu(s)": [2.52], "Al1–Al(s)": [2.7, 2.76, 2.76, 2.88, 2.89]}, "own_bonds_Å": {"C2–N6": 1.46, "N6–C7": 1.46, "N6–C11": 1.46}, "bader_charge_e": 0.26, "bader_charges_e": {"Al1": 0.29, "C2": 0.32, "N6": -0.99, "C7": 0.33, "C11": 0.32}, "work_function_eV": {"clean": 4.6, "with_it": 4.01}, "d_band_centre_of_the_bonded_atoms_when_clean_eV": -3.3, "largest_move_of_a_slab_atom_Å": 0.17, "wavenumbers_cm-1": "53i 39 49 65 92 107 162 176 242 259 273 282 377 414 416 809 1022 1024 1034 1076 1079 1168 1253 1258 1388 1390 1423 1425 1426 1431 1446 1454 1456 2839 2839 2849 2953 2954 2956 2997 2999 3001", "structure_Å": "Al1 0.00 0.00 0.71; C2 1.26 3.26 3.30; H3 1.26 3.60 4.35; H4 0.96 4.10 2.66; H5 2.29 2.97 3.03; N6 0.36 2.13 3.08; C7 0.76 0.99 3.90; H8 1.78 0.68 3.63; H9 0.74 1.23 4.98; H10 0.07 0.14 3.72; C11 -1.03 2.51 3.32; H12 -1.31 3.33 2.64; H13 -1.19 2.85 4.37; H14 -1.69 1.66 3.13; Al(s) 0.33 0.40 -2.00; Al(s) -1.68 1.87 -0.69; Al(s) 1.38 -2.07 -0.74; Cu(s) 2.32 0.27 -0.23; Al(s) 1.02 2.46 0.00; Al(s) -2.11 -1.54 0.02"}}, "run_times": ["a search for a fragment's poses with the learned potential PET-MAD (86 atoms): 600 s on 16 vCPUs (Intel Xeon).", "a search for a step's saddles with the learned potential PET-MAD (86 atoms): 1,326 s on 16 vCPUs (Intel Xeon).", "rev-vdW-DF2 search for a saddle and its ends in our DFT code, with the learned potential PET-MAD choosing the steps, 2 runs (86 atoms): 538 to 685 s each on 16 vCPUs (AMD EPYC, Intel Xeon).", "rev-vdW-DF2 relaxation of a slab in our DFT code (72 atoms): 53 s on 16 vCPUs (Intel Xeon).", "rev-vdW-DF2 single point on a slab in our DFT code, with a search for lower electronic states, 3 runs (72 to 86 atoms): 18 to 493 s each on 16 vCPUs (AMD EPYC, Intel Xeon).", "r²SCAN+rVV10 single point on a slab in our DFT code, with a search for lower electronic states, 2 runs (72 to 86 atoms): 264 to 322 s each on 16 vCPUs (AMD EPYC, Intel Xeon).", "optB88-vdW single point on a slab in our DFT code, with a search for lower electronic states, 2 runs (72 to 86 atoms): 32 to 178 s each on 16 vCPUs (Intel Xeon).", "RPBE single point on a slab in our DFT code, with a search for lower electronic states, 2 runs (72 to 86 atoms): 27 to 46 s each on 16 vCPUs (AMD EPYC).", "searches for saddles and their ends with a learned potential, and not DFT (86 atoms): 20 s on one shared H100.", "rev-vdW-DF2 force constants of an adsorbate by finite differences in our DFT code, 3 runs (86 atoms): 794 to 2,170 s each on 16 vCPUs (Intel Xeon)."]}